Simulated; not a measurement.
{"formula": "LaTeCl", "space_group": "P4/nmm", "property": "band gap", "method": {"name": "HSE06, without phonons or spin–orbit coupling, but for the values that name the coupling", "program": "dft", "known_error": "In our tests on 150 semiconductors to which it gave 1 to 4 eV, HSE06 missed the measured gap by 0.3 eV on average, and was up to about 1 eV too narrow in ionic ones."}, "notes": ["The change that spin–orbit coupling makes to the gap is from HSE06 made self-consistent with it.", "In our tests on 16 gaps under 4 eV, HSE06 with the coupling was 0.2 eV narrower than measured on average, and it can be 1 eV narrower in an ionic crystal."], "structure": {"origin_choice": 2, "cell": {"a": 4.535, "c": 8.274}, "sites": [["La", "2c", 0.25, 0.25, 0.241], ["Te", "2c", 0.25, 0.25, 0.6389], ["Cl", "2a", 0.75, 0.25, 0]], "relaxed_in": "r²SCAN+rVV10", "starting_structure": "a calculated one from the Materials Project"}, "values": {"band_gap_eV": 1.2, "gap_type": "direct", "valence_top_at": "Γ", "conduction_bottom_at": "Γ", "least_direct_gap_eV": 1.2, "band_gap_with_spin_orbit_eV": 0.89, "least_direct_gap_with_spin_orbit_eV": 0.89}, "ground_state": {"method": "r²SCAN+rVV10", "program": "dft", "energy_above_hull_meV_per_atom": 0, "band_gap_eV": 0.9, "band_gap_with_spin_orbit_eV": 0.66, "magnetic_order": "none"}, "run_times": {"this_property": ["HSE06 single point, 2 runs (6 atoms): 20 s (32 k-points) and 28 s (108 k-points) on 16 vCPUs.", "HSE06+SOC single point (6 atoms, 32 k-points): 80 s on 16 vCPUs (AMD EPYC).", "Together these used 34 vCPU-minutes."]}}